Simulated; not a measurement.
{"formula": "Co2Se2BrCl", "space_group": "Pmm2", "property": "one free layer's structure and bands, and the energy to peel it off the crystal", "method": {"name": "r²SCAN+rVV10", "program": "dft", "known_error": "Layers with moments or a Hubbard U are all but untested against measurement, and in our tests of r²SCAN+rVV10 on others its exfoliation energies lay within the wide scatter of measurements for three crystals and 35% under the one measurement for a fourth, and of gapless layers only graphene has been compared, whose work function it put 0.3 eV too low."}, "notes": ["The layer is polar, so its work functions are for its lower face and then its upper one, by the heights in its structure.", "The layer's values leave out spin–orbit coupling.", "The free layer keeps the order of spins that it has within the crystal, and no other was tried.", "Without a Hubbard U, r²SCAN can turn an insulating oxide or halide with moments into a metal, so the real layer may have a gap.", "The shortest contact between the crystal's layers is Br–Cl.", "The layer was relaxed with about 14 Å of vacuum between its images, keeping its symmetry, and wasn't tested for distortions or unstable vibrations. Its cell is converged to about 0.3% by its stress, with any steps made between relaxations in fixed cells.", "The space group and the ground state are the bulk crystal's, as are the sizes of the errors in the later notes, though their warnings about the method hold for the layer too.", "The remaining notes are on the crystal's structure and ground state.", "Without a U, r²SCAN+rVV10 can turn an insulating oxide or halide with moments into a metal."], "caution": "Some of these results are doubtful; see the notes after them.", "structure": {"free_layer": {"layer_group_in_its_standard_setting": "pmm2", "cell": {"a": 3.411, "b": 4.701, "gamma": 90.0}, "columns": ["element", "x", "y", "height_Å", "moment_within_its_sphere_μB"], "atoms": [["Co", 0.0, 0.0, -1.13, 0.03], ["Co", 0.5, 0.5, 0.965, 0.16], ["Se", 0.0, 0.5, -0.62, -0.03], ["Se", 0.5, 0.0, 0.46, -0.03], ["Br", 0.0, 0.5, 2.653, -0.01], ["Cl", 0.5, 0.0, -2.653, -0.01]], "relaxed_in": "r²SCAN+rVV10"}, "bulk_crystal": {"cell": {"a": 3.422, "b": 4.716, "c": 7.397}, "sites": [["Co", "1a", 0, 0, 0], ["Co", "1d", 0.5, 0.5, 0.2804], ["Se", "1b", 0, 0.5, 0.0656], ["Se", "1c", 0.5, 0, 0.2141], ["Br", "1b", 0, 0.5, 0.5058], ["Cl", "1c", 0.5, 0, 0.7947]], "relaxed_in": "r²SCAN+rVV10", "starting_structure": "a calculated one, made by putting other elements into a structure from the Materials Project or the Crystallography Open Database and relaxing it with the learned potential PET-OMat"}}, "values": {"exfoliation_energy_meV_per_Å2": 18.3, "exfoliation_energy_meV_per_atom": 49, "layer_band_gap_eV": 0.0, "layer_states_at_fermi_level_per_eV_per_atom": 0.15, "layer_band_overlap_eV": 0.25, "layer_work_function_eV": [6.48, 6.06], "layer_step_in_vacuum_level_eV": 0.42, "layer_magnetic_order": "ferromagnetic", "layer_net_moment_μB_per_formula_unit": 0.07, "layer_thickness_between_outermost_nuclei_Å": 5.31, "layer_strain_when_freed_percent": -0.3, "layer_spacing_in_the_crystal_Å": 7.4, "shortest_contact_between_layers_Å": 3.61}, "ground_state": {"method": "r²SCAN+rVV10", "program": "dft", "energy_above_hull_meV_per_atom": 112, "magnetic_order": "ferromagnetic", "kind_of_order_is_decided_in_this_method": false}, "notes_on_the_results": {"notes": ["The layer's bands overlap only slightly, and the method makes gaps too narrow, so the real layer may have one.", "The remaining notes are on the crystal's structure and ground state.", "The magnetic order is undecided, since the lowest states are too close to rank with confidence. DFT often gives a metal weak moments that the real one lacks, so this one's may not be real."]}, "run_times": {"this_property": ["r²SCAN+rVV10 single point, 6 runs (6 atoms, spin-polarised): from 20 s (192 k-points, cell with vacuum) to 1.9 min (1,728 k-points) on 16 vCPUs (AMD EPYC), summing to 5.8 min.", "r²SCAN+rVV10 relaxation in a fixed cell, 4 runs (6 atoms, 192 k-points, spin-polarised, cell with vacuum): from 18 s (4 steps) to 55 s (5 steps) on 16 vCPUs, summing to 2.1 min.", "r²SCAN+rVV10 single point with band energies, 3 runs (6 atoms, 192 k-points, spin-polarised, cell with vacuum): from 17 s (bands at 1 k-point) to 28 s (bands at 165 k-points) on 16 vCPUs (AMD EPYC), summing to 63 s.", "Together these used 2.4 vCPU-hours."]}}